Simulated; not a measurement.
{"formula": "Ca5La", "space_group": "P-6m2", "property": "magnetic moments under pressure", "method": {"name": "r²SCAN, from cells of slightly less and more volume with the shape and atoms relaxed, at 0 K", "program": "dft", "known_error": "In our tests of r²SCAN on three strongly magnetic metals, the net moment's fall with pressure was within 12% of the measured one in two of them, but three times too small in YFe₂, and in 29 crystals whose d ln m/d ln V was 1 or more, another meta-GGA found no magnetic order in half, and typically differed by a factor of two in the rest."}, "notes": ["The remaining notes are on the crystal's structure and ground state.", "r²SCAN can give a metal moments that are too large, or that the real one lacks, and can choose the wrong order."], "caution": "Some of these results are doubtful; see the notes after them.", "values": {"log_moment_slope_with_log_volume": 0.22, "hydrostatic_bulk_modulus_GPa": 18.9}, "structure": {"cell": {"a": 3.918, "c": 19.189}, "sites": [["Ca", "1a", 0, 0, 0], ["Ca", "2g", 0, 0, 0.336], ["Ca", "2h", "1/3", "2/3", 0.1673], ["La", "1d", "1/3", "2/3", 0.5]], "relaxed_in": "r²SCAN", "starting_structure": "a calculated one from the Alexandria database"}, "ground_state": {"method": "r²SCAN", "program": "dft", "energy_above_hull_meV_per_atom": 5, "magnetic_order": "antiferromagnetic"}, "notes_on_the_results": {"notes": ["With 2% less and more volume (steps of 0.02 in ln V), and the shape and atoms relaxed, in the same magnetic order, the pressure changes by +0.39 and −0.37 GPa, which is a bulk modulus of 18.9 GPa. Each 1% of volume changes a by 0.32% and c by 0.36%.", "The integral of the spin density's size, which is 0.55 μB per atom, changes by −0.46% when squeezed and by +0.41% when stretched, so d ln m/d ln V is 0.22.", "Its elastic constants didn't settle whether the structure is mechanically stable, and these results are for it with its symmetry kept."]}, "run_times": {"this_property": ["r²SCAN relaxation in a fixed cell, 5 runs (12 atoms, 338 k-points, spin-polarised): from 87 s (1 step) to 2.2 min (2 steps) on 16 vCPUs (AMD EPYC), summing to 9.1 min."]}}